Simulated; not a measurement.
{"formula": "La2Pd3In5", "space_group": "Cmc2_1", "property": "electric field gradients and quadrupole couplings", "method": {"name": "r²SCAN", "program": "our DFT code", "known_error": "In our tests on 74 crystals, 83 quadrupole couplings of various elements lay typically 10% from the measured ones, and within 25% four times in five, though small ones can be far off."}, "notes": ["The gradients are for atoms at rest. Vzz is the tensor's principal value of largest size. A coupling is the size of eQVzz/h, for the isotope's tabulated quadrupole moment Q (Stone, IAEA, INDC(NDS)-0833, 2021). A site's number counts its element's sites in the structure's order.", "Spin–orbit coupling is left out, which can move the gradients at and beside In. In our tests it moved some heavy elements' by next to nothing, and Bi's in Bi₂Se₃ by over half."], "caution": "Some of these results are doubtful; see the notes after them.", "values": {"sites": {"La1": {"Vzz_1e21_V_per_m2": 9.69, "asymmetry": 0.09, "isotope": "139La", "quadrupole_coupling_size_MHz": 48.3, "highest_NQR_line_MHz": 10.3}, "La2": {"Vzz_1e21_V_per_m2": 9.66, "asymmetry": 0.6, "isotope": "139La", "quadrupole_coupling_size_MHz": 48.1, "highest_NQR_line_MHz": 9.93}, "Pd1": {"Vzz_1e21_V_per_m2": 14.6, "asymmetry": 0.06, "isotope": "105Pd", "quadrupole_coupling_size_MHz": 233, "highest_NQR_line_MHz": 69.8}, "Pd2": {"Vzz_1e21_V_per_m2": -1.56, "asymmetry": 0.69, "isotope": "105Pd", "quadrupole_coupling_size_MHz": 25.0, "highest_NQR_line_MHz": 6.96}, "Pd3": {"Vzz_1e21_V_per_m2": -3.95, "asymmetry": 0.61, "isotope": "105Pd", "quadrupole_coupling_size_MHz": 63.1, "highest_NQR_line_MHz": 17.8}, "In1": {"Vzz_1e21_V_per_m2": 12.9, "asymmetry": 0.59, "Vzz_axis": "at 90° to its shortest bond (to Pd)", "isotope": "115In", "quadrupole_coupling_size_MHz": 240, "highest_NQR_line_MHz": 38.9}, "In2": {"Vzz_1e21_V_per_m2": -7.11, "asymmetry": 0.39, "Vzz_axis": "at 38° to its shortest bond (to Pd)", "isotope": "115In", "quadrupole_coupling_size_MHz": 133, "highest_NQR_line_MHz": 21.8}, "In3": {"Vzz_1e21_V_per_m2": 7.53, "asymmetry": 0.78, "Vzz_axis": "at 89° to its shortest bond (to Pd)", "isotope": "115In", "quadrupole_coupling_size_MHz": 141, "highest_NQR_line_MHz": 22.2}, "In4": {"Vzz_1e21_V_per_m2": -12.1, "asymmetry": 0.59, "Vzz_axis": "at 25° to its shortest bond (to Pd)", "isotope": "115In", "quadrupole_coupling_size_MHz": 226, "highest_NQR_line_MHz": 36.7}, "In5": {"Vzz_1e21_V_per_m2": 5.99, "asymmetry": 0.9, "Vzz_axis": "towards a neighbouring Pd", "isotope": "115In", "quadrupole_coupling_size_MHz": 112, "highest_NQR_line_MHz": 17.3}}}, "structure": {"cell": {"a": 4.629, "b": 26.731, "c": 7.411}, "sites": [["La", "4a", 0, 0.0245, 0], ["La", "4a", 0, 0.3255, 0.0782], ["Pd", "4a", 0, 0.1084, 0.7617], ["Pd", "4a", 0, 0.2717, 0.5917], ["Pd", "4a", 0, 0.4517, 0.7858], ["In", "4a", 0, 0.0982, 0.3798], ["In", "4a", 0, 0.2061, 0.8884], ["In", "4a", 0, 0.2095, 0.2883], ["In", "4a", 0, 0.3739, 0.5292], ["In", "4a", 0, 0.4481, 0.168]], "relaxed_in": "r²SCAN", "starting_structure": "a calculated one from the Alexandria database"}, "ground_state": {"method": "r²SCAN", "program": "our DFT code", "energy_above_hull_meV_per_atom": 4, "magnetic_order": "none"}, "notes_on_the_results": {"notes": ["By Löwdin's projections, In1's p orbital along the axis of Vzz holds 0.59 electrons, and the two across it 0.75 each on average; In3's p orbital along the axis of Vzz holds 0.64 electrons, and the two across it 0.73 each on average; In4's p orbital along the axis of Vzz holds 0.74 electrons, and the two across it 0.60 each on average. These counts move charge from anions to cations, so they compare only between sites with like neighbours, and to about 0.03 electron. In our tests an imbalance of under 0.2 electron followed the gradient poorly.", "The gradient at Pd1, Pd2 and Pd3 is what is left of large parts that cancel. In our repeats of gradients over 0.3 × 10²¹ V/m² that passed our other checks, our DFT code's and VASP's sizes differed by over a quarter at 3 of 36 sites of Pd and 12 of 55 of Pt.", "At La1, La2, Pd1, Pd2 and Pd3, a coarser mesh of k-points may change the gradient by up to a quarter, or by 0.04 × 10²¹ V/m² where it is small.", "Where the asymmetry is near 1, Vzz's sign and axis say little."]}, "run_times": {"this_property": ["Our DFT code, r²SCAN single point with electric field gradients, 2 runs (20 atoms): 84 s (288 k-points) and 2.4 min (450 k-points) on 16 vCPUs (Intel Xeon).", "Our DFT code, r²SCAN single point (20 atoms, 288 k-points): 2.4 min on 16 vCPUs (Intel Xeon).", "Together these used 1.7 vCPU-hours."]}}